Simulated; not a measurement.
{"material": "amorphous SiO₂/largely crystalline HfO₂ with an oxide layer of 50% Ge and 50% La", "family": "dipole layers between amorphous silica and largely crystalline hafnia", "design": {"dopant": "Ge", "codopant": "La", "share": 50}, "added_cations_1e14_per_cm2": {"Ge": 3.63, "La": 3.63}, "method": "Learned potentials made this structure. NEP89 quenched the two films, and PET-MAD relaxed them, and then, with every mass set to 25 u, melted the middle of the stack at 5000 K, held it at 3200 K for 4.5 ps, cooled it to 1400 K in 9 ps and then to 100 K, and relaxed it. r²SCAN at 500 eV (PAW, Γ point, dipole correction) then relaxed it for up to 12 steps, towards 0.12 eV/Å. Atoms tagged 0 stayed where the potentials put them, and those tagged 2 moved as one body. The undoped stacks' and crystalline oxides' values were calculated beforehand in the DFT code, with the same PAW files. A threshold shift is the vacuum step of a blank, which is the same stack with a layer of HfO₂, less this stack's.", "check_against_measurements": "This method missed its check: for six elements, differences between mean shifts were 0.32 V off, where 0.25 was allowed and predicting no change gives 0.44. That supports a large change's direction, and not its size. The other quantities are unchecked. No measured shift was compared for Ge.", "limits": "There is no silicon channel, gate metal or fixed charge, and the layer was put at the interface by hand. The potentials have no explicit long-range electrostatics. PET-MAD's energies favour large dipoles more than r²SCAN's do, so it probably exaggerates differences between layers. The slab's free faces can set its gap. The melt's height is fixed by an assumed volume for each oxide, which the added thickness mostly repeats.", "note": "This is one small glass. Its step scatters from glass to glass by 0.6 to 1.2 V, depending on the layer, so only the mean of many is a prediction. A state's shares are as the DFT code divides it among the atoms, and another division would give other shares.", "zero_of_the_shifts": "The blank only adds HfO₂ to HfO₂, which should shift nothing, yet its vacuum step lies 0.26 ± 0.05 V from that of the stack with no layer, for an unknown cause. So the zero of these shifts is unsure by about that much, and those from the blank were mostly more negative than the measured ones.", "threshold_shift_of_all_cells_V": {"mean": -0.325, "standard_error": 0.071, "cells": 128, "mean_from_the_stack_with_no_layer": -0.06}, "r2SCAN": {"vacuum_step_hafnia_less_silica_eV": -1.46, "slab_gap_eV": 4.09, "highest_filled_state_shares": {"Si": 0.03, "O": 0.94, "Hf": 0.0, "La": 0.02, "Ge": 0.01}, "lowest_empty_state_shares": {"Si": 0.01, "O": 0.55, "Hf": 0.17, "La": 0.07, "Ge": 0.19}, "threshold_shift_V": 0.064, "largest_force_left_eV_per_angstrom": 0.071, "dopants": {"Ge": {"effective_coordination_number": 3.9, "oxygen_bond_angstrom": 1.761, "share_of_its_oxygens_on_Si": 0.14, "share_of_its_oxygens_on_Hf": 0.43}, "La": {"effective_coordination_number": 4.93, "oxygen_bond_angstrom": 2.399, "share_of_its_oxygens_on_Si": 0.24, "share_of_its_oxygens_on_Hf": 0.52}}, "Si_O_Si_bridges": 45, "oxygens_on_one_Si": 6, "O_O_bonds": 0}, "structure_from_the_learned_potentials": {"cell_angstrom": [10.5, 10.5, 29.0], "elements": "Si O O Si O O O O O O O O O O Si O O O O Si O Si O Si O O O Si O O Si O Si Si O O O O O Si O O Si Si Si Si Si O O O O O O Si Si O O O Si Si Si Si O O O O O O Si Si O O O O Hf O O Hf Hf O O Hf O O O O O Hf Hf O O Hf Hf O O Hf O O O O O Hf O O O Hf Hf Hf O O Hf O O O Hf O O O O O O O O Hf O Hf Hf Hf Hf O O O O O O O O Hf Hf Hf Hf O O O O La O O Ge O O O O Ge O O O O La O La Ge O Ge La O", "tags": "1001111100110100100000001010110110011001000101000001100100111100111110012212212222211111122211212111212122211212122211221122112121112212122211111111111111111111111111", "positions_angstrom": [[5.356, 5.124, 9.828], [6.033, 1.217, 6.247], [3.886, 8.082, 8.562], [3.075, 3.217, 10.941], [4.27, 3.01, 16.289], [9.945, 4.712, 12.502], [10.24, 0.255, 10.077], [6.662, 4.308, 10.271], [4.447, 2.524, 7.973], [1.002, 2.716, 5.21], [3.765, 2.423, 12.18], [6.666, 1.689, 10.004], [8.086, 0.843, 7.932], [1.466, 7.908, 9.674], [3.244, 1.565, 8.503], [6.092, 9.52, 7.779], [1.69, 3.863, 11.437], [9.304, 9.105, 7.981], [6.905, 5.936, 5.975], [1.547, 9.244, 5.814], [5.449, 5.414, 8.226], [9.769, 4.477, 8.442], [0.288, 3.91, 7.342], [2.596, 6.413, 5.936], [6.659, 0.162, 12.218], [10.462, 9.365, 5.534], [7.907, 9.836, 10.098], [6.982, 0.121, 6.949], [4.201, 5.943, 13.143], [4.016, 4.289, 10.22], [2.14, 1.703, 5.824], [8.175, 2.716, 11.794], [4.568, 7.067, 12.065], [4.805, 9.402, 8.75], [7.857, 9.764, 5.88], [8.804, 3.305, 9.161], [3.244, 7.946, 11.635], [8.753, 5.523, 7.752], [1.642, 5.239, 5.338], [3.132, 1.088, 12.876], [5.622, 3.816, 6.074], [9.032, 7.354, 5.918], [8.516, 5.862, 6.188], [6.632, 0.186, 10.601], [4.952, 2.414, 6.422], [0.342, 0.021, 11.62], [9.152, 8.893, 6.346], [4.192, 6.049, 5.917], [2.104, 0.169, 5.272], [2.278, 7.878, 5.232], [9.487, 4.816, 5.327], [2.709, 2.028, 9.91], [0.734, 8.948, 11.907], [5.515, 5.344, 6.59], [2.284, 7.912, 8.314], [5.318, 9.792, 10.234], [2.138, 6.531, 7.492], [2.01, 1.713, 7.461], [8.977, 10.335, 9.001], [1.693, 7.798, 11.266], [0.528, 4.985, 11.326], [7.644, 3.019, 10.315], [3.814, 0.082, 8.34], [1.738, 9.137, 7.417], [0.016, 5.088, 9.778], [9.896, 0.306, 12.934], [5.255, 6.492, 10.693], [4.171, 10.336, 13.001], [5.685, 9.721, 13.158], [0.465, 4.179, 5.752], [3.65, 2.209, 5.475], [5.606, 8.166, 12.691], [7.198, 10.19, 23.724], [1.951, 3.178, 23.741], [7.326, 8.396, 19.573], [1.951, 10.183, 23.729], [4.394, 6.675, 23.79], [10.008, 6.685, 18.55], [5.823, 3.179, 22.25], [9.638, 3.182, 23.787], [7.198, 3.186, 23.717], [0.578, 10.184, 22.257], [9.64, 6.686, 23.781], [5.99, 1.445, 18.197], [3.364, 10.159, 20.076], [6.104, 10.129, 20.117], [9.477, 8.215, 14.556], [4.651, 3.165, 18.339], [7.444, 4.865, 19.639], [1.95, 6.686, 23.74], [4.394, 3.173, 23.785], [0.58, 3.185, 22.266], [2.16, 8.496, 19.682], [0.877, 3.22, 20.113], [9.963, 4.933, 21.972], [4.686, 10.321, 18.554], [1.987, 8.431, 21.778], [9.731, 10.456, 16.193], [6.08, 6.706, 19.97], [6.492, 9.705, 14.545], [7.235, 8.433, 21.772], [0.087, 9.698, 14.58], [9.961, 8.435, 21.966], [0.779, 10.142, 20.067], [1.99, 4.936, 21.784], [8.493, 8.434, 23.354], [3.242, 1.426, 23.363], [7.329, 1.521, 19.688], [0.851, 6.696, 20.149], [7.236, 4.941, 21.768], [2.015, 1.504, 19.676], [4.394, 10.176, 23.788], [8.601, 6.636, 19.967], [9.64, 10.184, 23.78], [8.49, 1.434, 23.352], [7.234, 1.434, 21.766], [8.779, 5.528, 15.015], [3.132, 9.055, 17.908], [9.962, 1.437, 21.968], [4.707, 1.427, 21.966], [3.438, 1.423, 18.236], [3.505, 4.946, 17.851], [4.712, 4.93, 21.975], [3.242, 8.425, 23.363], [6.069, 3.189, 20.158], [4.849, 6.544, 18.149], [8.49, 4.933, 23.355], [10.112, 10.037, 18.181], [5.824, 10.179, 22.255], [8.541, 5.343, 17.742], [8.663, 8.256, 17.93], [3.995, 7.31, 16.195], [1.986, 1.438, 21.778], [4.71, 8.427, 21.972], [1.222, 5.162, 14.863], [7.2, 6.685, 23.734], [8.521, 10.393, 19.329], [0.581, 6.684, 22.263], [5.829, 6.68, 22.26], [3.246, 4.927, 23.368], [2.127, 4.938, 19.576], [3.364, 6.815, 19.521], [5.877, 8.476, 18.078], [3.331, 3.292, 19.842], [1.925, 9.124, 15.151], [10.019, 3.173, 17.298], [1.765, 0.74, 12.048], [2.858, 1.49, 14.439], [3.289, 8.914, 16.164], [1.178, 6.387, 11.772], [9.96, 3.0, 14.826], [7.69, 3.187, 16.234], [0.619, 1.303, 18.136], [10.181, 4.643, 14.254], [5.991, 4.812, 18.251], [8.496, 3.096, 19.258], [5.743, 1.82, 14.359], [6.291, 6.046, 16.051], [7.549, 8.095, 15.686], [0.705, 8.322, 18.157], [3.448, 5.132, 15.097], [7.589, 4.891, 16.225], [0.713, 5.096, 18.1], [4.402, 1.523, 15.369], [7.954, 1.858, 13.85], [4.397, 10.38, 16.207]]}, "structure_after_r2SCAN": {"cell_angstrom": [10.5, 10.5, 29.0], "elements": "Si O O Si O O O O O O O O O O Si O O O O Si O Si O Si O O O Si O O Si O Si Si O O O O O Si O O Si Si Si Si Si O O O O O O Si Si O O O Si Si Si Si O O O O O O Si Si O O O O Hf O O Hf Hf O O Hf O O O O O Hf Hf O O Hf Hf O O Hf O O O O O Hf O O O Hf Hf Hf O O Hf O O O Hf O O O O O O O O Hf O Hf Hf Hf Hf O O O O O O O O Hf Hf Hf Hf O O O O La O O Ge O O O O Ge O O O O La O La Ge O Ge La O", "tags": "1001111100110100100000001010110110011001000101000001100100111100111110012212212222211111122211212111212122211212122211221122112121112212122211111111111111111111111111", "positions_angstrom": [[5.339, 5.17, 9.827], [6.033, 1.217, 6.247], [3.886, 8.082, 8.562], [3.021, 3.305, 10.893], [3.95, 3.145, 16.046], [9.778, 4.809, 12.305], [10.246, 0.302, 9.944], [6.614, 4.321, 10.285], [4.447, 2.524, 7.973], [1.002, 2.716, 5.21], [3.704, 2.484, 12.11], [6.648, 1.707, 9.958], [8.086, 0.843, 7.932], [1.433, 7.933, 9.652], [3.244, 1.565, 8.503], [6.092, 9.52, 7.779], [1.638, 3.932, 11.43], [9.304, 9.105, 7.981], [6.905, 5.936, 5.975], [1.547, 9.244, 5.814], [5.449, 5.414, 8.226], [9.769, 4.477, 8.442], [0.288, 3.91, 7.342], [2.596, 6.413, 5.936], [6.582, 0.196, 12.182], [10.462, 9.365, 5.534], [7.92, 9.872, 10.106], [6.982, 0.121, 6.949], [4.1, 5.964, 13.013], [3.95, 4.403, 10.196], [2.14, 1.703, 5.824], [8.088, 2.707, 11.814], [4.522, 7.122, 12.007], [4.805, 9.402, 8.75], [7.857, 9.764, 5.88], [8.804, 3.339, 9.205], [3.211, 8.016, 11.577], [8.753, 5.523, 7.752], [1.642, 5.239, 5.338], [3.008, 1.148, 12.741], [5.622, 3.816, 6.074], [9.032, 7.354, 5.918], [8.516, 5.862, 6.188], [6.625, 0.214, 10.57], [4.952, 2.414, 6.422], [0.278, 0.078, 11.487], [9.152, 8.893, 6.346], [4.192, 6.049, 5.917], [2.104, 0.169, 5.272], [2.278, 7.878, 5.232], [9.487, 4.816, 5.327], [2.676, 2.113, 9.863], [0.682, 9.006, 11.862], [5.515, 5.344, 6.59], [2.284, 7.912, 8.314], [5.327, 9.787, 10.223], [2.138, 6.531, 7.492], [2.01, 1.713, 7.461], [8.964, 10.345, 8.969], [1.655, 7.847, 11.24], [0.482, 5.059, 11.264], [7.611, 3.041, 10.331], [3.814, 0.082, 8.34], [1.738, 9.137, 7.417], [0.059, 5.157, 9.702], [9.752, 0.338, 12.727], [5.275, 6.566, 10.665], [4.036, 10.386, 12.865], [5.545, 9.816, 13.102], [0.465, 4.179, 5.752], [3.65, 2.209, 5.475], [5.521, 8.216, 12.736], [6.718, 10.309, 23.395], [1.47, 3.298, 23.413], [6.875, 8.524, 19.24], [1.471, 10.302, 23.4], [3.914, 6.794, 23.462], [9.556, 6.805, 18.238], [5.343, 3.298, 21.921], [9.158, 3.301, 23.459], [6.718, 3.305, 23.389], [0.098, 10.303, 21.929], [9.16, 6.805, 23.452], [5.545, 1.562, 17.895], [2.896, 10.278, 19.775], [5.664, 10.26, 19.811], [9.214, 8.087, 14.192], [4.216, 3.286, 18.108], [7.006, 4.992, 19.338], [1.47, 6.805, 23.411], [3.914, 3.292, 23.456], [0.1, 3.304, 21.938], [1.69, 8.624, 19.358], [0.392, 3.325, 19.744], [9.483, 5.052, 21.643], [4.245, 10.44, 18.265], [1.507, 8.55, 21.449], [9.395, 10.42, 15.779], [5.625, 6.819, 19.68], [6.321, 9.849, 14.506], [6.755, 8.552, 21.444], [-0.169, 9.57, 14.244], [9.481, 8.554, 21.637], [0.294, 10.239, 19.736], [1.51, 5.055, 21.456], [8.013, 8.553, 23.026], [2.762, 1.545, 23.034], [6.889, 1.636, 19.368], [0.384, 6.825, 19.833], [6.756, 5.06, 21.44], [1.556, 1.6, 19.349], [3.913, 10.295, 23.459], [8.145, 6.767, 19.66], [9.16, 10.303, 23.452], [8.009, 1.553, 23.023], [6.753, 1.553, 21.437], [8.338, 5.517, 14.696], [2.671, 9.189, 17.601], [9.482, 1.556, 21.639], [4.227, 1.546, 21.638], [3.003, 1.554, 17.942], [3.071, 5.045, 17.592], [4.232, 5.049, 21.646], [2.762, 8.544, 23.035], [5.597, 3.297, 19.841], [4.407, 6.658, 17.896], [8.01, 5.052, 23.026], [9.659, 10.119, 17.792], [5.344, 10.298, 21.926], [8.104, 5.449, 17.438], [8.207, 8.34, 17.59], [3.656, 7.392, 15.966], [1.506, 1.557, 21.449], [4.23, 8.546, 21.644], [0.853, 5.357, 14.691], [6.72, 6.804, 23.405], [8.052, 10.519, 18.919], [0.101, 6.803, 21.934], [5.349, 6.799, 21.932], [2.765, 5.046, 23.039], [1.686, 5.069, 19.269], [2.898, 6.94, 19.23], [5.405, 8.577, 17.822], [2.854, 3.404, 19.576], [1.699, 9.136, 14.78], [9.66, 3.306, 17.122], [1.68, 0.812, 11.87], [2.626, 1.539, 14.272], [2.984, 9.008, 15.887], [1.142, 6.442, 11.768], [9.709, 3.115, 14.686], [7.365, 3.187, 16.063], [0.203, 1.357, 17.782], [9.86, 4.745, 14.063], [5.559, 4.934, 17.964], [8.048, 3.23, 19.02], [5.512, 1.881, 14.204], [5.875, 6.014, 15.712], [7.253, 7.968, 15.27], [0.257, 8.421, 17.813], [3.098, 5.211, 14.875], [7.176, 4.883, 15.943], [0.294, 5.25, 17.793], [4.161, 1.631, 15.199], [7.778, 1.805, 13.867], [4.086, 10.466, 15.995]]}, "run_times": ["melt and quench of 2 cells with the learned potential PET-MAD, 64 runs (166 atoms): 2,904 to 7,029 s each on 4 vCPUs (AMD EPYC, Intel Xeon).", "r²SCAN relaxation, 128 runs (166 atoms): 100 to 1,535 s each on 16 vCPUs (AMD EPYC, Intel Xeon).", "HSE06 single point, 4 runs (166 atoms): 404 to 807 s each on 16 vCPUs (AMD EPYC, Intel Xeon)."]}